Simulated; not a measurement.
{"formula": "Ba2Sr4Sb3F2", "space_group": "I4/mmm", "property": "Mössbauer parameters", "of": {"nucleus": "121Sb"}, "method": {"name": "r²SCAN+rVV10", "program": "dft", "known_error": "In our tests its isomer shifts missed 16 measured ones by 0.5 mm/s on average, and its quadrupole couplings missed 83 measured ones of various elements, three of them Sb's, by 10% in the median."}, "notes": ["The parameters are for atoms at rest. Velocities are for the γ ray of 37.13 keV. The coupling is eQVzz, for the ground level's tabulated quadrupole moment Q of −543 mb (Stone, IAEA, INDC(NDS)-0833, 2021). A site's number counts its element's sites in the structure's order.", "The isomer shift is against InSb, from the density at the nucleus by a straight line that is fitted to the measured shifts of 16 sites. In our tests that line put InSb itself at +0.47 mm/s, and not at zero. How well it ranks similar crystals hasn't been tested.", "Spin–orbit coupling is left out, which can move the gradients at and beside Sb. In our tests it moved some heavy elements' by next to nothing, and Bi's in Bi₂Se₃ by over half."], "values": {"sites": {"Sb1": {"isomer_shift_mm_per_s": 1.62, "quadrupole_coupling_mm_per_s": 2.13, "Vzz_1e21_V_per_m2": -4.87, "asymmetry": 0, "Vzz_axis": "along c"}, "Sb2": {"isomer_shift_mm_per_s": 1.5, "quadrupole_coupling_mm_per_s": 1.12, "Vzz_1e21_V_per_m2": -2.56, "asymmetry": 0, "Vzz_axis": "along c (towards a neighbouring Ba)"}}, "mean_isomer_shift_mm_per_s": 1.54}, "structure": {"cell": {"a": 5.094, "c": 26.897}, "sites": [["Ba", "4e", 0, 0, 0.2994], ["Sr", "8g", 0, 0.5, 0.0799], ["Sb", "2a", 0, 0, 0], ["Sb", "4e", 0, 0, 0.1674], ["F", "4e", 0, 0, 0.4067]], "relaxed_in": "r²SCAN+rVV10", "starting_structure": "a calculated one from the Alexandria database"}, "ground_state": {"method": "r²SCAN+rVV10", "program": "dft", "energy_above_hull_meV_per_atom": 47, "magnetic_order": "none"}, "notes_on_the_results": {"notes": ["By Löwdin's projections, Sb1's valence shell holds 1.42 s and 3.99 p electrons, of which the p orbital along the axis of Vzz holds 1.32 electrons, and the two across it 1.34 each on average; Sb2's valence shell holds 1.49 s and 4.01 p electrons, of which the p orbital along the axis of Vzz holds 1.35 electrons, and the two across it 1.33 each on average. These counts move charge from anions to cations, so they compare only between sites with like neighbours, and to about 0.03 electron. In our tests an imbalance of under 0.2 electron followed the gradient poorly. In a few test crystals an s electron was worth about −19 mm/s of shift, and a p electron +1."]}, "run_times": {"this_property": ["r²SCAN+rVV10 single point with electric field gradients (11 atoms, 675 k-points): 22 s on 16 vCPUs (AMD EPYC).", "r²SCAN+rVV10 single point with electric field gradients (11 atoms, 256 k-points): 26 s on 4 vCPUs (AMD EPYC).", "r²SCAN+rVV10 single point (11 atoms, 256 k-points): 49 s on 4 vCPUs (AMD EPYC).", "Together these used 11 vCPU-minutes."]}}